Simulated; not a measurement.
{"series": "on bare TiN(100): TaL₅ dissociates at its bond to L", "what_changes": "the ligand L", "about": "These values are gathered from the members' own records, and the series may have further members that aren't given here. A pair of members is compared in the methods that have both. The methods disagree on it if two put it in opposite orders, each by more than any stated margin, and it's otherwise too close to tell if one is within that margin. Signs are counted likewise. A percentage is null where the mean size is within the margin. Agreement between methods doesn't show that they're right.", "quantities": [{"quantity": "the barrier from the lowest earlier minimum on the surface to the saddle, in eV", "methods_and_checks": ["Plane-wave PAW DFT on slabs in the DFT code, with no zero-point terms. A learned potential proposed the structures, r²SCAN+rVV10 converged them, and any other method is a single point on those. This sort of step missed our check against measurements. Against 10 barriers from the gas to the dissociation of H₂, CH₄ and NH₃ on elemental metals, derived from experiments, r²SCAN+rVV10 was off by 0.34 eV on average (55% of their mean size), and too low in 9. Of 24 differences over 0.3 eV between those cases, r²SCAN+rVV10 had the right sign in 24, and was off by 0.26 eV (35%) on average. Most of the references are for a rigid face, where ours relaxes. That of H₂ on Ru is on the way in from the gas, where ours is a later saddle. No precursor was checked. RPBE has no dispersion term, so can put a state that dispersion binds, as it does a large adsorbed molecule, far too high. The methods' agreement is therefore also counted without it."], "members": [{"member": "Cl", "r²SCAN+rVV10": 1.04, "rev-vdW-DF2": 1.03, "RPBE": 1.04}, {"member": "NMe₂", "note": "Its own record lists a doubt.", "r²SCAN+rVV10": 0.38, "rev-vdW-DF2": 0.46, "RPBE": 0.49}], "agreement": {"margin": 0.03, "all methods but RPBE": {"on_each_member's_sign": {"agree": 2, "disagree": 0}, "on_each_pair's_order": {"agree": 1, "disagree": 0}}, "all methods": {"on_each_member's_sign": {"agree": 2, "disagree": 0}, "on_each_pair's_order": {"agree": 1, "disagree": 0}}, "rev-vdW-DF2 against r²SCAN+rVV10": {"on_each_member's_sign": {"agree": 2, "disagree": 0}, "on_each_pair's_order": {"agree": 1, "disagree": 0}, "mean_difference": 0.035, "mean_absolute_difference_as_percent_of_the_mean_size": 6.3, "mean_absolute_difference_in_changes_between_members_as_percent_of_their_mean_size": 13.6}, "RPBE against r²SCAN+rVV10": {"on_each_member's_sign": {"agree": 2, "disagree": 0}, "on_each_pair's_order": {"agree": 1, "disagree": 0}, "mean_difference": 0.055, "mean_absolute_difference_as_percent_of_the_mean_size": 7.7, "mean_absolute_difference_in_changes_between_members_as_percent_of_their_mean_size": 16.7}}}, {"quantity": "the largest rise on the whole way from the reactants to the products, any desorption included, in eV", "methods_and_checks": ["Plane-wave PAW DFT on slabs in the DFT code, with no zero-point terms. A learned potential proposed the structures, r²SCAN+rVV10 converged them, and any other method is a single point on those. This sort of step missed our check against measurements. Against 10 barriers from the gas to the dissociation of H₂, CH₄ and NH₃ on elemental metals, derived from experiments, r²SCAN+rVV10 was off by 0.34 eV on average (55% of their mean size), and too low in 9. Of 24 differences over 0.3 eV between those cases, r²SCAN+rVV10 had the right sign in 24, and was off by 0.26 eV (35%) on average. Most of the references are for a rigid face, where ours relaxes. That of H₂ on Ru is on the way in from the gas, where ours is a later saddle. No precursor was checked. RPBE has no dispersion term, so can put a state that dispersion binds, as it does a large adsorbed molecule, far too high. The methods' agreement is therefore also counted without it."], "members": [{"member": "Cl", "r²SCAN+rVV10": 1.04, "rev-vdW-DF2": 1.03, "RPBE": 1.04}, {"member": "NMe₂", "note": "Its own record lists a doubt.", "r²SCAN+rVV10": 0.38, "rev-vdW-DF2": 0.46, "RPBE": 2.82}], "agreement": {"margin": 0.03, "all methods but RPBE": {"on_each_member's_sign": {"agree": 2, "disagree": 0}, "on_each_pair's_order": {"agree": 1, "disagree": 0}}, "all methods": {"on_each_member's_sign": {"agree": 2, "disagree": 0}, "on_each_pair's_order": {"agree": 0, "disagree": 1}}, "rev-vdW-DF2 against r²SCAN+rVV10": {"on_each_member's_sign": {"agree": 2, "disagree": 0}, "on_each_pair's_order": {"agree": 1, "disagree": 0}, "mean_difference": 0.035, "mean_absolute_difference_as_percent_of_the_mean_size": 6.3, "mean_absolute_difference_in_changes_between_members_as_percent_of_their_mean_size": 13.6}, "RPBE against r²SCAN+rVV10": {"on_each_member's_sign": {"agree": 2, "disagree": 0}, "on_each_pair's_order": {"agree": 0, "disagree": 1}, "mean_difference": 1.22, "mean_absolute_difference_as_percent_of_the_mean_size": 171.8, "mean_absolute_difference_in_changes_between_members_as_percent_of_their_mean_size": 369.7}}}, {"quantity": "the saddle's energy from the gas, in eV", "methods_and_checks": ["Plane-wave PAW DFT on slabs in the DFT code, with no zero-point terms. A learned potential proposed the structures, r²SCAN+rVV10 converged them, and any other method is a single point on those. This sort of step missed our check against measurements. Against 10 barriers from the gas to the dissociation of H₂, CH₄ and NH₃ on elemental metals, derived from experiments, r²SCAN+rVV10 was off by 0.34 eV on average (55% of their mean size), and too low in 9. Of 24 differences over 0.3 eV between those cases, r²SCAN+rVV10 had the right sign in 24, and was off by 0.26 eV (35%) on average. Most of the references are for a rigid face, where ours relaxes. That of H₂ on Ru is on the way in from the gas, where ours is a later saddle. No precursor was checked. RPBE has no dispersion term, so can put a state that dispersion binds, as it does a large adsorbed molecule, far too high. The methods' agreement is therefore also counted without it."], "members": [{"member": "Cl", "r²SCAN+rVV10": -3.6, "rev-vdW-DF2": -3.05, "RPBE": -1.11}, {"member": "NMe₂", "note": "Its own record lists a doubt.", "r²SCAN+rVV10": -1.61, "rev-vdW-DF2": -1.0, "RPBE": 2.82}], "agreement": {"margin": 0.03, "all methods but RPBE": {"on_each_member's_sign": {"agree": 2, "disagree": 0}, "on_each_pair's_order": {"agree": 1, "disagree": 0}}, "all methods": {"on_each_member's_sign": {"agree": 1, "disagree": 1}, "on_each_pair's_order": {"agree": 1, "disagree": 0}}, "rev-vdW-DF2 against r²SCAN+rVV10": {"on_each_member's_sign": {"agree": 2, "disagree": 0}, "on_each_pair's_order": {"agree": 1, "disagree": 0}, "mean_difference": 0.58, "mean_absolute_difference_as_percent_of_the_mean_size": 22.3, "mean_absolute_difference_in_changes_between_members_as_percent_of_their_mean_size": 3.0}, "RPBE against r²SCAN+rVV10": {"on_each_member's_sign": {"agree": 1, "disagree": 1}, "on_each_pair's_order": {"agree": 1, "disagree": 0}, "mean_difference": 3.46, "mean_absolute_difference_as_percent_of_the_mean_size": 132.8, "mean_absolute_difference_in_changes_between_members_as_percent_of_their_mean_size": 97.5}}}, {"quantity": "the adsorption energy, in eV", "methods_and_checks": ["Plane-wave PAW DFT on slabs in the DFT code, with no zero-point terms. A learned potential proposed the structures, r²SCAN+rVV10 converged them, and any other method is a single point on those. This sort of step missed our check against measurements. Against 10 barriers from the gas to the dissociation of H₂, CH₄ and NH₃ on elemental metals, derived from experiments, r²SCAN+rVV10 was off by 0.34 eV on average (55% of their mean size), and too low in 9. Of 24 differences over 0.3 eV between those cases, r²SCAN+rVV10 had the right sign in 24, and was off by 0.26 eV (35%) on average. Most of the references are for a rigid face, where ours relaxes. That of H₂ on Ru is on the way in from the gas, where ours is a later saddle. No precursor was checked. RPBE has no dispersion term, so can put a state that dispersion binds, as it does a large adsorbed molecule, far too high. The methods' agreement is therefore also counted without it."], "members": [{"member": "Cl", "r²SCAN+rVV10": -4.63, "rev-vdW-DF2": -4.09, "RPBE": -2.15}, {"member": "NMe₂", "note": "Its own record lists a doubt.", "r²SCAN+rVV10": -1.99, "rev-vdW-DF2": -1.46, "RPBE": 2.33}], "agreement": {"margin": 0.03, "all methods but RPBE": {"on_each_member's_sign": {"agree": 2, "disagree": 0}, "on_each_pair's_order": {"agree": 1, "disagree": 0}}, "all methods": {"on_each_member's_sign": {"agree": 1, "disagree": 1}, "on_each_pair's_order": {"agree": 1, "disagree": 0}}, "rev-vdW-DF2 against r²SCAN+rVV10": {"on_each_member's_sign": {"agree": 2, "disagree": 0}, "on_each_pair's_order": {"agree": 1, "disagree": 0}, "mean_difference": 0.535, "mean_absolute_difference_as_percent_of_the_mean_size": 16.2, "mean_absolute_difference_in_changes_between_members_as_percent_of_their_mean_size": 0.4}, "RPBE against r²SCAN+rVV10": {"on_each_member's_sign": {"agree": 1, "disagree": 1}, "on_each_pair's_order": {"agree": 1, "disagree": 0}, "mean_difference": 3.4, "mean_absolute_difference_as_percent_of_the_mean_size": 102.7, "mean_absolute_difference_in_changes_between_members_as_percent_of_their_mean_size": 69.7}}}, {"quantity": "the reaction energy, in eV", "methods_and_checks": ["Plane-wave PAW DFT on slabs in the DFT code, with no zero-point terms. A learned potential proposed the structures, r²SCAN+rVV10 converged them, and any other method is a single point on those. This sort of step missed our check against measurements. Against 10 barriers from the gas to the dissociation of H₂, CH₄ and NH₃ on elemental metals, derived from experiments, r²SCAN+rVV10 was off by 0.34 eV on average (55% of their mean size), and too low in 9. Of 24 differences over 0.3 eV between those cases, r²SCAN+rVV10 had the right sign in 24, and was off by 0.26 eV (35%) on average. Most of the references are for a rigid face, where ours relaxes. That of H₂ on Ru is on the way in from the gas, where ours is a later saddle. No precursor was checked. RPBE has no dispersion term, so can put a state that dispersion binds, as it does a large adsorbed molecule, far too high. The methods' agreement is therefore also counted without it."], "members": [{"member": "Cl", "r²SCAN+rVV10": -4.6, "rev-vdW-DF2": -4.02, "RPBE": -1.97}, {"member": "NMe₂", "note": "Its own record lists a doubt.", "r²SCAN+rVV10": -2.81, "rev-vdW-DF2": -2.25, "RPBE": 1.38}], "agreement": {"margin": 0.03, "all methods but RPBE": {"on_each_member's_sign": {"agree": 2, "disagree": 0}, "on_each_pair's_order": {"agree": 1, "disagree": 0}}, "all methods": {"on_each_member's_sign": {"agree": 1, "disagree": 1}, "on_each_pair's_order": {"agree": 1, "disagree": 0}}, "rev-vdW-DF2 against r²SCAN+rVV10": {"on_each_member's_sign": {"agree": 2, "disagree": 0}, "on_each_pair's_order": {"agree": 1, "disagree": 0}, "mean_difference": 0.57, "mean_absolute_difference_as_percent_of_the_mean_size": 15.4, "mean_absolute_difference_in_changes_between_members_as_percent_of_their_mean_size": 1.1}, "RPBE against r²SCAN+rVV10": {"on_each_member's_sign": {"agree": 1, "disagree": 1}, "on_each_pair's_order": {"agree": 1, "disagree": 0}, "mean_difference": 3.41, "mean_absolute_difference_as_percent_of_the_mean_size": 92.0, "mean_absolute_difference_in_changes_between_members_as_percent_of_their_mean_size": 87.2}}}]}